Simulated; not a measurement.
{"formula": "NaOH", "space_group": "P2_1/m", "property": "lattice thermal conductivity", "of": {"temperature_K": 300}, "method": {"name": "harmonic phonons by finite displacements in r²SCAN+rVV10", "program": "Our DFT code for the forces and phonopy 4.13 for the interpolation, with our own scripts for the force constants and sums", "known_error": "In our tests of r²SCAN, 11 of 136 crystals with a measured structure had an imaginary mode, and in 7 crystals whose lowest mode was at 20i to 73i cm⁻¹, VASP's lay within 9 cm⁻¹ of it."}, "notes": ["Wavevectors q are in the reciprocal axes of the conventional cell.", "The remaining notes are on the crystal's structure and ground state.", "The gap in r²SCAN+rVV10 is typically 20 to 30% too narrow, by our tests."], "structure": {"cell": {"a": 3.328, "b": 3.47, "c": 5.14, "beta": 101.31}, "sites": [["Na", "2e", 0.1919, 0.25, 0.301], ["O", "2e", 0.2914, 0.25, 0.758], ["H", "2e", 0.5072, 0.25, 0.9131]], "relaxed_in": "r²SCAN+rVV10", "starting_structure": "a calculated one from the Materials Project"}, "values": {"conductivity_W_per_m_K": null}, "ground_state": {"method": "r²SCAN+rVV10", "program": "our DFT code", "energy_above_hull_meV_per_atom": 10, "magnetic_order": "none"}, "notes_on_the_results": {"notes": ["No conductivity was calculated, since the Boltzmann equation needs every phonon to be real.", "There are imaginary modes at 6 of the 16 wavevectors that were calculated. The lowest calculated mode is 176i cm⁻¹ at q = (1/2, 0, 1/2). It has 44% of its kinetic energy on H, 41% on O and 16% on Na, and moves the atoms mostly along b. H moves furthest. So the crystal would distort at 0 K, unless zero-point motion prevents it. Heat can make such a structure stable, which harmonic phonons can't show.", "The remaining notes are on the crystal's structure and ground state.", "The crystal lies 10 meV per atom above another structure of this formula, one from the Materials Project in space group Pbcm."]}, "run_times": {"this_property": ["Our DFT code, r²SCAN+rVV10 single point, 51 runs: from 6 s (6 atoms, 192 k-points) to 15 s (12 atoms, 96 k-points) on 4 vCPUs (AMD EPYC), summing to 8.4 min.", "Our DFT code, r²SCAN+rVV10 single point, 58 runs (24 atoms, 48 k-points): 5 to 11 s each on 16 vCPUs (AMD EPYC), summing to 6.7 min.", "Our DFT code, r²SCAN DFPT permittivity and Born charges with their ground state (6 atoms, 168 k-points, further k-points of its own for the field's response): 7 s on 16 vCPUs (AMD EPYC).", "phonopy, phonon spectrum and thermal properties from given force constants (6 atoms): 2 s on 4 vCPUs (AMD EPYC).", "phonopy, phonon density of states from given force constants (6 atoms): 2 s on 4 vCPUs (AMD EPYC).", "Together these used 2.4 vCPU-hours."]}}